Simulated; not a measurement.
{"formula": "Sc2Co2Zn", "space_group": "Immm", "property": "magnetic moments under pressure", "method": {"name": "r²SCAN, from cells of slightly less and more volume with the shape and atoms relaxed, at 0 K", "program": "dft", "known_error": "In our tests of r²SCAN on three strongly magnetic metals, the net moment's fall with pressure was within 12% of the measured one in two of them, but three times too small in YFe₂, and in 29 crystals whose d ln m/d ln V was 1 or more, another meta-GGA found no magnetic order in half, and typically differed by a factor of two in the rest."}, "notes": ["The remaining notes are on the crystal's structure and ground state.", "r²SCAN puts the magnetic metals Cr, Fe and Co too low in energy beside many of their compounds, so one that has been made can seem unstable, most of all where that element is among its competing phases.", "r²SCAN can give a metal moments that are too large, or that the real one lacks, and can choose the wrong order."], "structure": {"cell": {"a": 4.05, "b": 5.159, "c": 7.457}, "sites": [["Sc", "4i", 0, 0, 0.2929], ["Co", "4g", 0, 0.2818, 0], ["Zn", "2b", 0, 0.5, 0.5]], "relaxed_in": "r²SCAN", "starting_structure": "a calculated one, made by putting other elements into a structure from the Materials Project or the Crystallography Open Database and relaxing it with the learned potential PET-OMat"}, "values": {"log_moment_slope_with_log_volume": 3.08, "hydrostatic_bulk_modulus_GPa": 109}, "ground_state": {"method": "r²SCAN", "program": "dft", "energy_above_hull_meV_per_atom": 75, "magnetic_order": "antiferromagnetic"}, "notes_on_the_results": {"notes": ["With 2% less and more volume (steps of 0.02 in ln V), and the shape and atoms relaxed, in the same magnetic order, the pressure changes by +2.29 and −2.08 GPa, which is a bulk modulus of 109 GPa. Each 1% of volume changes a by 0.27%, b by 0.31% and c by 0.41%.", "The integral of the spin density's size, which is 0.52 μB per atom, changes by −5.86% when squeezed and by +6.45% when stretched, so d ln m/d ln V is 3.08."]}, "run_times": {"this_property": ["r²SCAN relaxation in a fixed cell, 6 runs (10 atoms, 560 k-points, spin-polarised): from 20 s (3 steps) to 32 s (4 steps) on 16 vCPUs (AMD EPYC), summing to 2.4 min."]}}